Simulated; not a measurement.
{"formula": "Ca2ScPd3", "space_group": "P4/mmm", "property": "optical response and colour of a metal", "method": {"name": "r²SCAN", "program": "dft", "known_error": "In our tests on 21 metals, its reflectance near 633 nm missed the measured one by 4 percentage points in the median, but by 19 to 28 in copper, TiN and AuAl₂, and in an earlier test by 38 in VN."}, "notes": ["The spectrum is that of independent particles, without local fields or spin–orbit coupling. The free electrons' damping isn't calculated, but taken as 0.1 eV. The transitions between bands are smeared by 0.1 eV, and their lifetimes, which would smooth peaks and dips, are left out.", "A reflectance is a flat surface's at normal incidence, and the colour is that of its mirror reflection in daylight. They and ε are means over polarisations. The film is free-standing and has that mean ε, and the sunlight is AM1.5G. The sphere is far smaller than the wavelength, and a value for a range is a mean over photon energy.", "The lowest plasmon is taken as the first energy at which ε₁ rises through zero with an ε₂ under 2, or under 5 if that zero is sharp. The strongest peak of energy loss can lie far higher. Over 8 eV ε₁ often grazes zero, so the plasmon can be many eV wide, and another zero could have counted. Its energy hasn't been tested against measurement."], "structure": {"cell": {"a": 3.39, "c": 10.596}, "sites": [["Ca", "2g", 0, 0, 0.3291], ["Sc", "1a", 0, 0, 0], ["Pd", "1d", 0.5, 0.5, 0.5], ["Pd", "2h", 0.5, 0.5, 0.1396]], "relaxed_in": "r²SCAN", "starting_structure": "a calculated one from the Alexandria database"}, "values": {"unscreened_plasma_energy_of_free_electrons_eV": 5.07, "least_unscreened_plasma_energy_over_polarisations_eV": 4.96, "polarisation_of_plasmon_and_onset": "none, as they are those of the mean ε", "lowest_plasmon_eV": 10.15, "interband_onset_eV": null, "reflectance_percent": {"450 nm": 44, "550 nm": 57, "633 nm": 70, "650 nm": 71}, "permittivity_at_633_nm": {"ε1": -8.9, "ε2": 7.3}, "interband_ε2": {"0.5 eV": 44, "0.75 eV": 51, "1 eV": 36, "1.25 eV": 26, "1.5 eV": 14, "2 eV": 6.8, "3 eV": 4.8, "5 eV": 7.5}, "plasmonic_quality_−ε1/ε2_at_633_nm": 1.2, "colour_CIELAB": {"L*": 81, "a*": 6, "b*": 14, "C*": 15}, "sunlight_absorbed_by_an_opaque_piece_percent": 33, "daylight_through_a_10_nm_film_percent": 50, "width_of_hyperbolic_range_eV": 0.0, "absorption_of_a_small_sphere_in_water_um2_per_um3": {"400 to 700 nm": 38, "700 to 1350 nm": 4.3}, "mean_interband_ε2_from_800_to_2500_nm": 35}, "ground_state": {"method": "r²SCAN", "program": "dft", "energy_above_hull_meV_per_atom": 9, "magnetic_order": "none"}, "notes_on_the_results": {"notes": ["The free electrons' plasma energy is 5.07 eV (5.1 across c and 5.0 along c). The mean ε₁ first rises through zero at 3.28 eV, but with an ε₂ of 4.8 that is too damped to count as a plasmon. With such a loss a zero counts only if its width is under a fifth of its energy, and this one's width is more than that energy. The lowest zero that is sharp, or has little loss, is the plasmon at 10.15 eV.", "Up to 8 eV, the mean ε₂ of the transitions between bands has local peaks of 55 at 0.7 eV and 8.1 at 4.7 eV. It is already over 1 at 0.3 eV, the lowest energy that is looked at, so no onset is given. A clear window, in which it stays under 1 just above the plasmon, is looked for only where the plasmon lies under 5 eV.", "At 633 nm, by axis, ε is −9.7 + 6.1i across c and −7.2 + 9.8i along c. Depending on the polarisation, it reflects 74% across c and 61% along c, a contrast of 12 points by the unrounded values.", "Between 0.5 and 5 eV, a small sphere of it in water absorbs with its most prominent peak at 2.98 eV, where its cross-section for each volume is 55 μm² per μm³ and ε is −1.5 + 4.5i. The sphere's plasmon needs ε₁ near −3.5 and a small ε₂.", "From 3.19 eV to 3.44 eV, ε₁ is negative for one polarisation and positive for another, and that is the widest of several such stretches. But to count as hyperbolic it has to be larger in size than ε₂ in both, and no such range is 0.05 eV wide. Within that stretch it comes nearest at 3.34 eV, where ε is 0.42 + 4.6i across c and −0.45 + 5.0i along c."]}, "run_times": {"this_property": ["r²SCAN single point with independent-particle optics (6 atoms, 486 k-points, 66 empty bands, k·p interpolation between the k-points): 9.6 min on 4 vCPUs (AMD EPYC)."]}}